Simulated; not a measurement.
{"formula": "Y4Al2O9", "space_group": "P2_1/c", "property": "point defect", "of": {"defect": "F on O's site", "site": ["O", "4e", 0.0777, 0.506, 0.3932]}, "method": {"name": "r²SCAN supercell at one k-point, searched from several starting structures in PBEsol, corrected for its size, and set against HSE06's band edges", "program": "VASP 6.6.1, with our DFT code for the band edges and the permittivity, and pydefect 0.10.1 for the correction", "known_error": "Twenty donors' levels were 0.15 eV from measured ones on average, but the seven deeper than 0.1 eV were 0.4 off and the worst 1.4; formation energies were 0.5 eV off for Schottky and Frenkel pairs, nearly all in halides, and a like calculation of neutral oxygen vacancies was 0.8 eV off."}, "notes": ["The remaining notes are on the crystal's structure and ground state.", "The gap in r²SCAN is typically 20 to 30% too narrow, by our tests."], "caution": "Some of these results are doubtful; see the notes after them.", "values": {"host_band_gap_eV": 6.04, "stable_charges": null, "transition_levels": [{"charges": "+1/0", "above_valence_band_eV": null, "below_conduction_band_eV": null}, {"charges": "0/-1", "above_valence_band_eV": null, "below_conduction_band_eV": null}], "formation_energy_with_fermi_level_at_valence_band_top_eV": {"+1": -4.21, "0": null, "-1": 7.04}, "formation_energy_with_fermi_level_in_mid_gap_eV": -1.19, "growth_for_these_energies": {"favours_the_defect": "most", "chemical_potentials_from_elements_at_0_K_eV": {"F": -5.72, "O": -5.55}, "in_equilibrium_with": ["the phases into which the crystal would decompose, in its place", "solid Y₂O₃ from the Materials Project", "solid YAlO₃ from the Materials Project", "solid YAl₂ from the Materials Project", "solid YOF from the Materials Project"]}, "unpaired_electrons": {"+1": 0, "0": 1, "-1": 0}}, "structure": {"cell": {"a": 7.373, "b": 10.47, "c": 11.136, "beta": 108.53}, "sites": [["Y", "4e", 0.0232, 0.0956, 0.3064], ["Y", "4e", 0.1624, 0.621, 0.5845], ["Y", "4e", 0.3394, 0.1272, 0.9382], ["Y", "4e", 0.476, 0.6098, 0.2146], ["Al", "4e", 0.217, 0.1798, 0.6277], ["Al", "4e", 0.3459, 0.6777, 0.886], ["O", "4e", 0.0738, 0.2349, 0.4807], ["O", "4e", 0.0777, 0.506, 0.3932], ["O", "4e", 0.2115, 0.0171, 0.653], ["O", "4e", 0.2107, 0.7366, 0.2526], ["O", "4e", 0.2309, 0.2387, 0.2687], ["O", "4e", 0.304, 0.5185, 0.8389], ["O", "4e", 0.3628, 0.731, 0.0378], ["O", "4e", 0.4334, 0.2391, 0.6163], ["O", "4e", 0.436, 0.5074, 0.608]], "relaxed_in": "r²SCAN", "starting_structure": "a measured one from the Crystallography Open Database"}, "ground_state": {"method": "r²SCAN", "program": "our DFT code", "energy_above_hull_meV_per_atom": 20, "magnetic_order": "none"}, "notes_on_the_results": {"notes": ["Charges from +1 to −1 were calculated, in a supercell of 120 atoms whose images lie 11.2 Å apart. There, at one mean-value k-point, away from Γ, VASP relaxed 13 defect structures with PBEsol, and then, with r²SCAN, the best at each charge that the defect held. A relaxation stops, often at its first step in the second functional, once it is predicted to gain under 4 meV more in the first or 8 meV in the second, and that gain is counted. One that runs out of steps may have up to 50 meV left. The size correction (after Kumagai and Oba) uses a static permittivity of 11.9 to 15.7 by axis. Of three sites it is on the one that is lowest at a charge of +1, by 0.29 and 0.90 eV in PBEsol. Its other charges were started only there, and on another site its levels may differ. Of the nine sites that O has, only three were calculated.", "Aligned by the mean electrostatic potential, HSE06's valence-band top lies 0.78 eV below r²SCAN's, and its conduction-band bottom 0.23 eV above r²SCAN's, whose gap is 5.03 eV with the supercell's settings. Unless it is said below, a deep level stays put while those edges move, so its depth changes by that edge's shift.", "The charges' crossing (+1/−1) lies 5.62 eV above the valence-band top.", "At a charge of +1, it has 4 Y at 2.40 to 2.54 Å and 1 O at 2.93 Å, where O had 4 Y at 2.29 to 2.35 Å and 1 O at 2.95 Å. At a charge of −1, it has 4 Y at 2.41 to 2.49 Å and 3 O at 2.88 to 2.93 Å, where O had 4 Y at 2.29 to 2.35 Å and 3 O at 2.95 to 3.00 Å. At a charge of 0 the defect has the localised electron. 22% of its orbital is on one Y, with 40% in all on five O, up to 4.4 Å away. The Y's 5 bonds to O, of 2.19 to 2.30 Å, lengthen by between 0.02 and 0.06 Å, and its bond to F, of 2.46 Å, shortens by 0.03 Å.", "These energies put the crystal 20 meV per atom above its competing phases of other formulas, which is within the functional's error, so it is taken as level with them, which narrows the chemical potentials' range or fixes them.", "The following capture's numbers are only for information, and aren't settled, since the energy of one of its two charges isn't. At a charge of 0 the defect can capture a hole from the valence-band top, which frees 5.38 eV. The atoms then move, by 2.6 amu^½ Å in mass-weighted distance, and give 1.55 eV to phonons, so the emission peaks at 3.83 eV. Of that relaxation, 0.35 eV is the correction for the cell's size, mostly for the ions' polarisation beyond it. The motion and its forces are only those within the cell. By the forces that set off that motion, the phonons' mean energy is 63 meV, and so the Huang–Rhys factor is 25. That makes the band 0.74 eV wide at half its height in the cold, and 0.80 eV at 300 K. The two states' parabolas cross 2.4 eV up, which is the classical barrier to capture without light. Any error in HSE06's gap passes into these energies.", "At a charge of 0 the electron is loosely trapped. In our tests such ones came out up to 1.1 eV deeper than in HSE06, so that charge's energy and levels aren't settled.", "These numbers aren't settled, and are only for information. The charges that came out stable are +1, 0 and −1. With the Fermi level at the valence-band top, the formation energy came out at 1.17 eV at a charge of 0. A localised carrier's energy is from an orbital of the distorted cell without it, and moves with its band edge from r²SCAN to HSE06. Counted from the valence-band top, the runs put the level (+1/0) at 5.38 eV and the level (0/−1) at 5.87 eV.", "F₂ and O₂ are taken as no richer than at 1000 K and 1 bar, and all else is at 0 K. With the Fermi level less than 4.21 eV above the valence-band top its energy is below zero, so it would form until it had pushed the Fermi level back.", "Only the nearest neighbours are listed, so longer bonds may be left out. HSE06 often makes so wide a gap too narrow, by a few tenths of an eV or, in the widest, by over 2 eV, so levels may lie further from one edge or both than is given, and one just inside the true gap may be missed. The edges' error also passes into the formation energies of charged states, and of those with a shallow or localised carrier."]}, "run_times": {"this_property": ["Our DFT code, r²SCAN single point (60 atoms, 12 k-points): 19 s on 4 vCPUs (AMD EPYC 9R45).", "Our DFT code, HSE06 single point with band energies (60 atoms, 6 k-points, bands at 1 k-point): 3.1 min on 32 vCPUs (AMD EPYC).", "Our DFT code, r²SCAN single point with band energies (60 atoms, 24 k-points, bands at 4 k-points): 19 s on 16 vCPUs (AMD EPYC).", "Our DFT code, r²SCAN DFPT Γ-point phonons, permittivity and Born charges with their ground state (60 atoms, 12 k-points, further k-points of its own for the field's response): 4.7 min on 16 vCPUs (AMD EPYC).", "pydefect, finite-size charge corrections, 17 runs: 2 to 7 s each on 4 vCPUs, summing to 49 s.", "Its runs, timed or not, include those on the perfect crystal, and any on an element, but not those behind its hull of competing phases."]}}